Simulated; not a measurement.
{"material": "amorphous B₄₅Si₃₂N₂₃ at 2.459 g/cm³", "family": "covalent amorphous films", "design": {"base": "B", "second": "N", "second_percent": 23, "third": "Si", "third_percent": 32, "fourth": null, "fourth_percent": 0, "packing": 92}, "nominal_atomic_percent": {"B": 45.0, "N": 23.0, "Si": 32.0}, "method": "One cell of this glass, which learned potentials quenched from the melt and DFT then relaxed. One cell's values scatter about the glass's. Springs hindered gas molecules from forming while it was hot, and where there is Si they also hinder any O from bonding to C or H. The density is an input. So fast a quench leaves far more dangling bonds than a real film has, and the composition may really crystallise or unmix. VASP then calculated the cells in r²SCAN+rVV10 at one k-point, without spin. A cell counts as relaxed if no force is over 0.15 eV/Å. A learned potential proposes how the ions follow a strain or a field, and directions in which it slides are pinned. That can leave one cell's modulus a fifth too high. The moduli are Voigt's averages, an upper bound. Neighbours are counted within 0.4 Å of the sum of their covalent radii but not across four-membered rings, and their means are over the atoms other than hydrogen. The mean bond length averages each kind of bond's median, and leaves out bonds to hydrogen. The formation energy is from the elements' crystals and molecules, whose runs had their own cutoff and k-meshes, with no correction. The electrons' responses are plain r²SCAN's. The spectrum is of independent electrons on a finer mesh, with the empty bands raised by HSE06's shift. The index is at 633 nm, from ε∞ in a finite field, with that spectrum's dispersion. A defect's absorption can pull a cell's index below √ε∞.", "check_against_measurements": {"summary": "Against measurements on deposited films, at their measured densities, this method's mean error, and its root-mean-square error in a change, were: Young's modulus 15% high and 31% (9 cases, and 4 with no value); index 31% high and 76% (10 cases, and 7 with no value); dielectric constant κ 4% low and 23% (13 cases, and 1 with no value). Over amorphous materials of all sorts, they were 1% high and 2% for 50 bond lengths, and 1% high and 13% for 53 coordination numbers. The index did no better than predicting no change. No formation energy or thermal conductivity was compared.", "properties": {"Young's modulus": {"bar": "missed, with an error in a change of 31%, against a bar of 22% and 143% for predicting no change", "least_change_taken_as_resolved": "37%"}, "dielectric constant κ": {"bar": "missed, with an error in a change of 23%, against a bar of 15% and 40% for predicting no change", "least_change_taken_as_resolved": "27%"}, "mean bond length": {"bar": "missed, with an error in a change of 2.7% among films, against a bar of 2% and 22% for predicting no change", "least_change_taken_as_resolved": "4%"}, "mean coordination number": {"bar": "missed, with an error in a change of 13% (15% among films), against a bar of 10% and 69% for predicting no change", "least_change_taken_as_resolved": "17%"}}, "failed": {"refractive index": "an error in a change of 76%, against a bar of 3.5% and 18% for predicting no change"}}, "caution": "Some of these results are doubtful; see the notes after them.", "atoms_in_the_cell": {"B": 45, "N": 23, "Si": 32}, "density_g_per_cm3": 2.459, "youngs_modulus_gpa": 197.732, "mean_coordination": 4.14, "mean_bond_length_angstrom": 1.857, "formation_energy_ev_per_atom": -0.217, "pressure_gpa": -0.823, "bulk_modulus_gpa": 130.854, "shear_modulus_gpa": 79.21, "hse06_gap_between_levels_at_gamma_ev": 0.515, "failures": ["It gave no response to a field. Its ε∞ was very uneven or far too large, as a level in the gap can make it, and is left out."], "structure_from_the_learned_potential": {"cubic_cell_side_angstrom": 10.486, "positions_angstrom": {"B": [[8.208, 5.289, 4.911], [3.038, 5.411, 2.1], [10.207, 6.211, 8.551], [3.906, 3.996, 1.745], [10.106, 10.416, 8.861], [8.524, 6.212, 0.615], [0.662, 4.797, 8.852], [2.29, 6.621, 6.788], [4.837, 4.487, 0.337], [7.956, 0.18, 5.074], [7.625, 1.608, 7.052], [5.049, 6.249, 0.296], [7.932, 2.769, 4.952], [4.087, 1.295, 3.619], [4.401, 10.09, 1.354], [1.109, 4.277, 10.377], [3.522, 0.923, 2.038], [4.346, 1.28, 6.096], [6.89, 4.092, 3.091], [3.58, 5.739, 9.741], [3.758, 7.28, 10.409], [3.088, 5.672, 8.068], [9.112, 7.941, 6.449], [9.144, 6.412, 7.133], [3.009, 6.568, 5.241], [5.92, 0.304, 1.258], [2.857, 4.584, 0.434], [4.625, 6.289, 5.205], [8.233, 4.077, 7.012], [6.625, 6.595, 3.509], [3.67, 2.763, 6.385], [3.956, 6.82, 1.58], [9.453, 2.076, 9.943], [2.521, 6.316, 0.64], [9.73, 7.045, 10.05], [2.432, 2.12, 1.457], [4.053, 6.412, 6.798], [8.481, 8.022, 4.92], [3.587, 2.587, 2.686], [7.152, 1.502, 3.042], [8.66, 8.066, 0.45], [1.303, 5.369, 7.409], [2.209, 2.95, 10.474], [4.963, 5.363, 1.898], [7.668, 7.463, 7.577]], "N": [[5.923, 3.646, 10.27], [8.945, 5.157, 6.226], [4.663, 0.738, 4.757], [4.427, 0.14, 6.971], [8.719, 2.978, 0.3], [9.164, 5.383, 1.725], [9.075, 0.797, 9.488], [6.421, 7.865, 2.484], [6.833, 2.793, 2.401], [7.747, 4.084, 4.295], [0.38, 5.467, 4.187], [7.768, 1.462, 4.335], [7.704, 4.387, 8.275], [6.202, 5.311, 2.766], [6.836, 1.772, 8.226], [8.883, 8.851, 1.699], [6.572, 1.091, 0.248], [8.045, 9.305, 4.371], [5.876, 6.69, 4.835], [8.025, 0.294, 6.516], [8.041, 2.819, 6.367], [8.185, 6.601, 4.141], [6.764, 0.244, 2.468]], "Si": [[4.7, 9.57, 5.624], [9.967, 3.971, 1.106], [7.53, 8.608, 9.266], [0.526, 7.58, 7.314], [5.895, 7.58, 6.444], [0.487, 2.431, 4.864], [3.586, 0.134, 8.444], [1.138, 9.684, 10.234], [9.44, 9.795, 7.046], [0.237, 4.63, 5.736], [3.557, 9.245, 10.243], [0.625, 2.489, 2.541], [7.017, 2.696, 0.707], [1.321, 0.621, 7.838], [3.017, 2.373, 8.581], [9.726, 6.235, 3.134], [6.276, 3.444, 8.609], [6.749, 7.146, 0.686], [8.22, 5.897, 8.981], [7.334, 0.508, 9.348], [1.342, 9.596, 3.757], [1.425, 0.385, 1.792], [2.163, 5.3, 3.916], [0.639, 2.78, 9.027], [3.213, 8.365, 4.388], [4.393, 4.248, 7.364], [2.707, 3.113, 4.645], [0.907, 7.487, 0.527], [0.618, 0.284, 5.651], [4.581, 8.442, 2.476], [7.538, 9.244, 2.724], [10.402, 8.304, 2.452]]}}, "structure_relaxed_by_dft": {"cubic_cell_side_angstrom": 10.486, "positions_angstrom": {"B": [[8.19, 5.253, 4.922], [3.069, 5.408, 2.114], [10.211, 6.163, 8.527], [3.94, 3.98, 1.755], [10.143, 10.417, 8.818], [8.482, 6.162, 0.571], [0.703, 4.752, 8.91], [2.23, 6.659, 6.81], [4.818, 4.497, 0.306], [7.977, 0.139, 5.052], [7.634, 1.563, 7.034], [5.052, 6.251, 0.266], [7.957, 2.721, 4.937], [4.338, 1.296, 3.525], [4.407, 10.082, 1.324], [1.112, 4.267, 10.41], [3.493, 0.884, 1.898], [4.456, 1.316, 5.957], [6.921, 4.065, 3.08], [3.59, 5.71, 9.741], [3.747, 7.275, 10.393], [3.014, 5.663, 8.089], [9.053, 7.909, 6.486], [9.076, 6.367, 7.166], [2.954, 6.548, 5.245], [5.953, 0.268, 1.252], [2.881, 4.547, 0.476], [4.569, 6.39, 5.164], [8.218, 4.016, 7.004], [6.634, 6.564, 3.507], [3.912, 2.869, 6.035], [3.968, 6.822, 1.566], [9.442, 2.068, 9.914], [2.533, 6.296, 0.654], [9.803, 6.991, 10.028], [2.317, 2.046, 1.575], [3.938, 6.377, 6.784], [8.453, 7.97, 4.942], [3.631, 2.506, 2.652], [7.213, 1.467, 3.008], [8.688, 7.967, 0.46], [1.207, 5.43, 7.448], [2.174, 2.93, 0.101], [4.986, 5.345, 1.891], [7.634, 7.39, 7.635]], "N": [[5.877, 3.598, 10.251], [8.92, 5.12, 6.233], [4.813, 0.668, 4.659], [4.435, 0.226, 6.9], [8.669, 2.986, 0.23], [9.15, 5.36, 1.707], [9.087, 0.772, 9.458], [6.43, 7.853, 2.469], [6.87, 2.765, 2.392], [7.752, 4.044, 4.297], [0.352, 5.41, 4.183], [7.819, 1.419, 4.308], [7.638, 4.325, 8.242], [6.233, 5.294, 2.753], [6.823, 1.719, 8.201], [8.921, 8.784, 1.705], [6.562, 1.061, 0.232], [8.065, 9.259, 4.366], [5.86, 6.674, 4.832], [8.013, 0.247, 6.496], [8.07, 2.76, 6.354], [8.166, 6.565, 4.159], [6.813, 0.206, 2.438]], "Si": [[4.751, 9.572, 5.646], [9.925, 3.921, 1.088], [7.604, 8.6, 9.293], [0.472, 7.6, 7.335], [5.902, 7.539, 6.456], [0.582, 2.418, 4.881], [3.621, 0.241, 8.405], [1.131, 9.584, 10.175], [9.448, 9.782, 7.015], [0.224, 4.615, 5.755], [3.521, 9.251, 10.171], [0.43, 2.332, 2.525], [6.999, 2.672, 0.69], [1.364, 0.772, 7.874], [3.214, 2.424, 8.939], [9.706, 6.209, 3.14], [6.23, 3.36, 8.594], [6.732, 7.131, 0.702], [8.242, 5.771, 9.008], [7.348, 0.485, 9.345], [1.386, 9.611, 3.738], [1.225, 0.343, 1.717], [2.141, 5.299, 3.89], [0.644, 2.754, 9.07], [3.275, 8.395, 4.382], [4.264, 4.078, 7.461], [2.773, 3.107, 4.463], [0.932, 7.449, 0.576], [0.653, 0.243, 5.679], [4.597, 8.429, 2.455], [7.582, 9.204, 2.709], [10.428, 8.236, 2.5]]}}, "notes_on_the_results": {"known_limit": "A later test found that the cells of amorphous B₄₅Si₃₂N₂₃ at 2.459 g/cm³ (a packing of 92) have partly unmixed. On average, N is 44% of the atoms in a cell's richer half and 2% in the other, where a random mix would give about 30% and 16%. The means over the cells may therefore depend on their size, and needn't be a uniform film's. "}, "run_times": ["melt and quenches on learned NEPs in LAMMPS, and an anneal on PET-MAD-S 1.6, 6 runs (100 atoms): 3,768 to 6,549 s each on 4 vCPUs (AMD EPYC).", "r²SCAN+rVV10 relaxation in VASP, 6 runs (100 atoms): 401 to 1,263 s each on 16 vCPUs (AMD EPYC, Intel Xeon).", "r²SCAN response to a field in VASP, 4 runs (100 atoms): 969 to 2,543 s each on 16 vCPUs (AMD EPYC, Intel Xeon).", "r²SCAN+rVV10 force constants in VASP, 4 runs (100 atoms): 301 to 694 s each on 16 vCPUs (AMD EPYC, Intel Xeon).", "r²SCAN+rVV10 elastic constants in VASP, 6 runs (100 atoms): 505 to 1,773 s each on 16 vCPUs (AMD EPYC, Intel Xeon).", "HSE06 levels in VASP, 4 runs (100 atoms): 54 to 96 s each on 16 vCPUs (AMD EPYC, Intel Xeon).", "r²SCAN optical spectrum in VASP, 4 runs (100 atoms): 251 to 494 s each on 16 vCPUs (AMD EPYC, Intel Xeon)."]}